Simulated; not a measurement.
{"material": "amorphous W₄₀Pb₂₂Te₃₈ oxide", "nominal_atomic_percent": {"O": 68.55, "Pb": 6.92, "Te": 11.95, "W": 12.58}, "how_its_cells_were_made": "The learned potential PET-MAD-S 1.6 cooled 6 melts of about 101 atoms (starting temperature 3700 to 4200 K) at 82 to 92 K/ps, with its pressure corrected to DFT's, to 45% of their starting temperature, and then to 300 K in a few ps. VASP, in r²SCAN+rVV10 without spin, then relaxed each glass's atoms and volume at 0 K. Springs kept the hot anions from pairing. So fast a quench leaves more disorder than a real glass has, and the composition may really crystallise or unmix.", "cell": "Number 3 of 6. One cell's values scatter about the glass's.", "atoms_in_the_cell": {"O": 70, "Pb": 7, "Te": 12, "W": 13}, "structure": {"method": "A learned potential's quench, last relaxed in r²SCAN+rVV10 by our DFT code.", "cubic_cell_side_angstrom": 11.942, "positions_angstrom": {"O": [[7.97, 11.92, 6.82], [2.26, 1.39, 1.87], [5.25, 11.36, 5.46], [7.62, 6.3, 11.49], [8.71, 9.26, 3.83], [6.44, 2.95, 6.54], [0.73, 5.94, 1.6], [7.34, 8.6, 0.9], [3.57, 1.56, 8.82], [5.06, 2.68, 2.54], [7.67, 8.23, 8.76], [10.75, 4.34, 5.44], [2.36, 7.77, 9.11], [7.62, 11.04, 9.46], [5.92, 0.89, 8.24], [4.29, 5.37, 6.67], [8.5, 5.92, 1.8], [9.65, 7.13, 7.09], [1.44, 8.5, 1.11], [11.37, 3.21, 7.99], [3.74, 2.72, 6.4], [10.65, 7.87, 1.06], [0.35, 0.37, 10.19], [11.44, 9.67, 2.72], [9.06, 4.09, 11.0], [11.49, 9.28, 5.76], [5.06, 7.23, 0.4], [10.76, 6.48, 3.4], [4.73, 8.22, 7.25], [4.43, 10.61, 9.31], [10.05, 0.3, 8.67], [11.34, 1.57, 0.61], [0.33, 6.04, 8.27], [8.29, 6.54, 4.5], [0.91, 7.97, 3.76], [3.67, 3.14, 0.53], [7.08, 8.38, 5.96], [0.18, 2.38, 3.08], [4.18, 0.27, 3.15], [9.52, 1.98, 3.66], [0.62, 7.26, 10.8], [3.0, 0.16, 11.24], [2.74, 3.14, 3.84], [6.39, 7.17, 2.9], [5.98, 9.44, 3.76], [0.21, 4.48, 10.6], [9.77, 6.55, 9.9], [4.98, 6.51, 9.43], [9.96, 11.92, 2.38], [2.68, 4.77, 9.13], [11.49, 11.8, 4.6], [7.15, 0.22, 3.61], [2.71, 6.09, 11.2], [10.36, 3.83, 1.77], [8.25, 11.11, 0.36], [1.22, 9.88, 10.62], [5.69, 10.86, 1.57], [5.39, 3.71, 8.92], [2.13, 7.58, 6.25], [5.97, 4.95, 1.42], [8.58, 1.96, 0.85], [10.05, 1.53, 6.1], [0.92, 2.26, 5.75], [10.89, 10.66, 0.01], [5.65, 0.78, 10.95], [1.87, 4.99, 5.52], [10.41, 9.28, 8.85], [4.61, 4.88, 4.08], [8.14, 2.06, 9.37], [2.48, 10.11, 7.32]], "Pb": [[6.12, 10.23, 7.44], [11.85, 6.74, 5.81], [6.23, 6.4, 7.54], [7.04, 2.9, 11.18], [0.97, 3.55, 1.09], [10.64, 2.31, 10.06], [11.92, 10.87, 8.22]], "Te": [[9.48, 5.74, 11.69], [0.77, 11.41, 11.74], [0.53, 9.92, 4.35], [4.2, 5.11, 10.3], [9.78, 10.2, 1.48], [4.29, 4.39, 2.14], [9.62, 0.28, 4.55], [1.68, 1.59, 3.86], [2.21, 8.28, 11.25], [9.3, 5.31, 3.42], [6.62, 10.25, 0.1], [4.12, 1.36, 1.38]], "W": [[9.39, 7.84, 8.65], [7.39, 8.22, 4.24], [5.67, 11.28, 3.75], [0.13, 7.51, 2.08], [3.48, 4.35, 5.47], [6.59, 6.83, 1.1], [10.04, 2.04, 1.79], [4.24, 0.31, 9.93], [11.27, 2.88, 6.27], [8.26, 0.42, 8.52], [1.14, 5.73, 9.77], [5.2, 2.46, 7.62], [2.96, 8.44, 7.51]]}}, "density": {"method": "The volume that VASP's r²SCAN+rVV10 gave after the learned potential's quench.", "known_error": "It was 4% from the measured density (root mean square) in 45 oxide glasses and dense films.", "g_per_cm3": 6.33}, "thermal_conductivity": {"method": "Calculated by the harmonic theory of Allen and Feldman, in r²SCAN+rVV10 without spin, by our plane-wave PAW DFT code. That relaxed the cell's atoms again at its volume, to 0.003 eV/Å, and found its force constants by perturbation theory, at 500 eV and Γ. They were interpolated to 4×4×4 wavevectors, with the long-ranged forces of the Born charges. A mode's diffusivity sums its couplings to the others by the heat flux, and we gave that sum's delta function a Gaussian's standard deviation of 0.91 meV, which is four spacings of the lower half of the modes. The modes have Bose–Einstein statistics, and the structure is frozen at every temperature. Anharmonicity, the long free paths of sound waves, any electrons' heat and a film's interfaces are left out.", "known_error": "It usually reads low, and it failed its check on films. For about 55 bulk oxide glasses at room temperature, it gave a median 0.8 of the measured value, and 0.65 to 1.1 for eight in ten. About a quarter of those were measured as diffusivities, which we multiplied by our own heat capacities. For 19 oxide and nitride films the median was 0.8 too, but that range was 0.5 to 1.6, and it predicted the changes between one laboratory's films no better than assuming none. In–Zn and In–Ga–Zn oxides read 0.45 to 0.75, and no oxide of Hf or Zr could be checked. Other temperatures are nearly unchecked, and the cold values can be much lower still, as Si₃N₄'s was at 100 K.", "at_300_k_w_per_m_k": 0.387, "along_x_y_and_z_at_300_k_w_per_m_k": [0.359, 0.425, 0.378], "by_temperature_w_per_m_k": {"100 K": 0.245, "150 K": 0.3, "200 K": 0.338, "250 K": 0.366, "300 K": 0.387, "400 K": 0.416, "500 K": 0.433, "600 K": 0.444}}, "dielectric_response": {"method": "Perturbation theory in r²SCAN+rVV10 by our DFT code, on a shifted 2×2×2 mesh, with the ions' part from the harmonic modes at Γ. One soft mode can dominate that part in a cell.", "known_error": "These weren't themselves checked against measurements. In 356 oxide cells both constants were a median 2% above those of a method in VASP, whose static constant erred by about 25% against measured oxides. That one was 1.6 to 1.8 times too high for five of nine films with much La or Zr, and only 0.4 to 0.6 of the four highest measured constants, those of Nb₂O₅, SrTa₂O₆, LaLuO₃ and a bismuth borate.", "electronic_dielectric_constant": 4.05, "static_dielectric_constant": 20.3, "mean_born_charges_e": {"O": -2.06, "Pb": 3.56, "Te": 4.41, "W": 5.13}}, "run_times": ["r²SCAN+rVV10 relaxation, perturbation theory with a field and Allen–Feldman sums in our DFT code (102 atoms): 903 s on 16 vCPUs (AMD EPYC)."]}